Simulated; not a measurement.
{"series": "Capture at the (+1/0) level of Ca_Ga in wurtzite GaN, alone and with a neighbouring defect", "what_changes": "the neighbour", "about": "These values are gathered from the members' own records, and the series may have further members that aren't given here. A pair of members is compared in the methods that have both. The methods disagree on it if two put it in opposite orders, each by more than any stated margin, and it's otherwise too close to tell if one is within that margin. Signs are counted likewise. A percentage is null where the mean size is within the margin. Agreement between methods doesn't show that they're right.", "quantities": [{"quantity": "the level above the valence band, in eV", "methods_and_checks": ["DFT, in supercells of 120 to 224 sites, with the screened hybrid HSE06, r²SCAN with 1/ε∞ of exact exchange (DD-r²SCAN), the middle-range hybrid HISS and plain r²SCAN. Each has its own band edges and its own curves, along the line between the two charges' minima. A small v is a vacancy. HSE06's levels passed their lab check, missing 55 measured ones, mostly in Si, Ge and GaN, by 0.13 eV on average (10% of the gap), while HISS's and r²SCAN's failed it. HSE06's differences within a host missed by 0.14 eV, nearly their own mean size, its only three in oxides were about 0.4 eV too shallow, and no gate oxide or silicon nitride was checked."], "members": [{"member": "Ca_Ga–v_Ga", "note": "Its own record has further notes. The search for starts, in HSE06 or r²SCAN, met a state well under its own lowest Ca_Ga–v_Ga(+1), at this charge or another, in which the host had rearranged further or another defect had formed. That state wasn't taken as a start.", "HSE06": 0.93, "HISS": 1.38, "r²SCAN": 0.46}, {"member": "Ca_Ga–v_N", "HSE06": 0.93, "DD-r²SCAN": 1.21, "HISS": 1.37}, {"member": "Ca_Ga–H_i", "HSE06": 0.04, "HISS": 0.4}, {"member": "Ca_Ga–Li_Ga", "note": "Its own record has further notes. The search for starts, in HSE06 or r²SCAN, met a state well under its own lowest Ca_Ga–Li_Ga(+1), at this charge or another, in which the host had rearranged further or another defect had formed. That state wasn't taken as a start.", "DD-r²SCAN": 0.39, "HISS": 0.47}, {"member": "Ca_Ga–Li_i", "note": "Its own record has further notes. It's outside the gap in r²SCAN.", "HSE06": 0.32, "DD-r²SCAN": 0.61, "HISS": 0.67, "r²SCAN": -0.06}, {"member": "Be_Ga–Ca_Ga", "note": "It's outside the gap in r²SCAN.", "HSE06": 0.44, "DD-r²SCAN": 0.66, "HISS": 0.8, "r²SCAN": -0.07}, {"member": "B_Ga–Ca_Ga", "note": "Its own record has further notes. The search for starts, in HSE06 or r²SCAN, met a state well under its own lowest B_Ga–Ca_Ga(+1), at this charge or another, in which the host had rearranged further or another defect had formed. That state wasn't taken as a start.", "HSE06": 0.05, "HISS": 0.39}, {"member": "Ca_Ga–F_i", "note": "Its own record has further notes. In Ca_Ga–F_i(+1), Ca has left its site. It's outside the gap in r²SCAN. The search for starts, in HSE06 or r²SCAN, met a state well under its own lowest Ca_Ga–F_i(+1), at this charge or another, in which the host had rearranged further or another defect had formed. That state wasn't taken as a start.", "HSE06": 0.38, "DD-r²SCAN": 0.32, "HISS": 0.61, "r²SCAN": -0.39}, {"member": "Al_Ga–Ca_Ga", "note": "Its own record has further notes.", "HSE06": 0.06, "DD-r²SCAN": 0.34}, {"member": "Ca_Ga–Si_Ga", "note": "It's outside the gap in r²SCAN.", "HSE06": 0.22, "DD-r²SCAN": 0.51, "HISS": 0.58}, {"member": "Ca_Ga–S_N", "note": "Its own record has further notes. It's outside the gap in r²SCAN.", "HSE06": 0.28, "DD-r²SCAN": 0.57, "r²SCAN": -0.04}, {"member": "Ca_Ga–Sc_Ga", "note": "Its own record has further notes. It's outside the gap in r²SCAN.", "HSE06": 0.07, "DD-r²SCAN": 0.35, "HISS": 0.4, "r²SCAN": -0.19}, {"member": "Ca_Ga–Mn_Ga", "DD-r²SCAN": 1.0, "HISS": 0.84, "r²SCAN": 0.78}, {"member": "Ca_Ga–Fe_Ga", "note": "Its own record has further notes.", "HSE06": 0.09, "DD-r²SCAN": 0.36, "HISS": 0.37}, {"member": "Ca_Ga–Ge_Ga", "note": "Its own record has further notes. It's outside the gap in r²SCAN.", "DD-r²SCAN": 0.49, "HISS": 0.56}, {"member": "Ca_Ga–Cd_Ga", "note": "Its own record has further notes. It's outside the gap in r²SCAN.", "HSE06": 0.04, "DD-r²SCAN": 0.26, "HISS": 0.26}, {"member": "Ca_Ga–In_Ga", "note": "Its own record has further notes. It's outside the gap in r²SCAN.", "HSE06": 0.08, "DD-r²SCAN": 0.37}, {"member": "Ca_Ga–Sn_Ga", "note": "It's outside the gap in r²SCAN.", "HSE06": 0.24, "DD-r²SCAN": 0.53, "HISS": 0.59, "r²SCAN": -0.08}]}, {"quantity": "the mean of the two charges' relaxation energies, in eV", "methods_and_checks": ["DFT, in supercells of 120 to 224 sites, with the screened hybrid HSE06, r²SCAN with 1/ε∞ of exact exchange (DD-r²SCAN), the middle-range hybrid HISS and plain r²SCAN. Each has its own band edges and its own curves, along the line between the two charges' minima. A small v is a vacancy. These missed their lab check: 20 in HSE06, mostly in GaN, were too large by 0.17 eV on average (53% of their mean), as an offset and not a factor, though changes within a host were good to 28%."], "members": [{"member": "Ca_Ga–v_Ga", "note": "Its own record has further notes.", "HSE06": 0.62, "DD-r²SCAN": 0.67, "r²SCAN": 0.45}, {"member": "Ca_Ga–v_N", "note": "r²SCAN's rests on an extended curve.", "HSE06": 0.91, "HISS": 1.02, "r²SCAN": 0.8}, {"member": "Ca_Ga–H_i", "note": "HSE06's and DD-r²SCAN's rest on an extended curve.", "HSE06": 0.58, "DD-r²SCAN": 0.61}, {"member": "Ca_Ga–Li_Ga", "note": "Its own record has further notes. HSE06's and DD-r²SCAN's rest on an extended curve.", "HSE06": 0.59, "DD-r²SCAN": 0.66, "HISS": 0.75}, {"member": "Ca_Ga–Li_i", "note": "Its own record has further notes. HSE06's and r²SCAN's rest on an extended curve.", "HSE06": 0.58, "DD-r²SCAN": 0.62, "HISS": 0.72}, {"member": "Be_Ga–Ca_Ga", "note": "HSE06's, DD-r²SCAN's and r²SCAN's rest on an extended curve.", "HSE06": 0.99, "DD-r²SCAN": 1.05, "HISS": 1.17}, {"member": "B_Ga–Ca_Ga", "note": "Its own record has further notes. HSE06's and DD-r²SCAN's rest on an extended curve.", "HSE06": 0.57, "DD-r²SCAN": 0.6, "HISS": 0.72}, {"member": "Ca_Ga–F_i", "note": "Its own record has further notes. In Ca_Ga–F_i(+1), Ca has left its site. HSE06's, DD-r²SCAN's and HISS's rest on an extended curve.", "HSE06": 2.51, "DD-r²SCAN": 2.34, "HISS": 2.79}, {"member": "Al_Ga–Ca_Ga", "note": "Its own record has further notes. HSE06's and DD-r²SCAN's rest on an extended curve.", "HSE06": 0.53, "DD-r²SCAN": 0.59, "HISS": 0.72}, {"member": "Ca_Ga–Si_Ga", "note": "HSE06's, DD-r²SCAN's and r²SCAN's rest on an extended curve.", "HSE06": 0.57, "r²SCAN": 0.23}, {"member": "Ca_Ga–S_N", "note": "Its own record has further notes. r²SCAN's rests on an extended curve.", "HSE06": 0.54, "DD-r²SCAN": 0.6, "HISS": 0.72, "r²SCAN": 0.25}, {"member": "Ca_Ga–Sc_Ga", "note": "Its own record has further notes. HSE06's and DD-r²SCAN's rest on an extended curve.", "HSE06": 0.53, "DD-r²SCAN": 0.59, "HISS": 0.72, "r²SCAN": 0.17}, {"member": "Ca_Ga–Mn_Ga", "HSE06": 0.7, "DD-r²SCAN": 0.7, "r²SCAN": 0.61}, {"member": "Ca_Ga–Fe_Ga", "note": "Its own record has further notes. HSE06's and DD-r²SCAN's rest on an extended curve. In HSE06, DD-r²SCAN and HISS Ca_Ga–Fe_Ga(0) changes its electronic state on the way to the conduction band, probably as its remaining hole hops to the carrier's atom.", "HSE06": 0.6, "HISS": 0.72}, {"member": "Ca_Ga–Ge_Ga", "note": "Its own record has further notes. HSE06's, DD-r²SCAN's and r²SCAN's rest on an extended curve.", "HSE06": 0.56, "r²SCAN": 0.22}, {"member": "Ca_Ga–Cd_Ga", "note": "Its own record has further notes. HSE06's and DD-r²SCAN's rest on an extended curve.", "HSE06": 0.31, "DD-r²SCAN": 0.37, "HISS": 0.55}, {"member": "Ca_Ga–In_Ga", "note": "Its own record has further notes. HSE06's and DD-r²SCAN's rest on an extended curve.", "HSE06": 0.52, "DD-r²SCAN": 0.58, "HISS": 0.72}, {"member": "Ca_Ga–Sn_Ga", "note": "HSE06's, DD-r²SCAN's and r²SCAN's rest on an extended curve.", "HSE06": 0.56, "DD-r²SCAN": 0.62, "HISS": 0.72, "r²SCAN": 0.25}]}, {"quantity": "the classical barrier to capturing an electron, in eV, where the level is in the gap and the curves give one under 2.5", "methods_and_checks": ["DFT, in supercells of 120 to 224 sites, with the screened hybrid HSE06, r²SCAN with 1/ε∞ of exact exchange (DD-r²SCAN), the middle-range hybrid HISS and plain r²SCAN. Each has its own band edges and its own curves, along the line between the two charges' minima. A small v is a vacancy. These missed their lab check: half of 16 in HSE06 were 0.12 to 2.3 eV where the measured activation energy is under 0.09, so a high one doesn't show that the real capture is slow."], "members": [{"member": "Ca_Ga–v_Ga", "note": "Its own record has further notes."}, {"member": "Ca_Ga–v_N"}, {"member": "Ca_Ga–H_i"}, {"member": "Ca_Ga–Li_Ga", "note": "Its own record has further notes. HSE06's, DD-r²SCAN's and HISS's rest on an extended curve."}, {"member": "Ca_Ga–Li_i", "note": "Its own record has further notes."}, {"member": "Be_Ga–Ca_Ga"}, {"member": "B_Ga–Ca_Ga", "note": "Its own record has further notes. HSE06's and DD-r²SCAN's rest on an extended curve."}, {"member": "Ca_Ga–F_i", "note": "Its own record has further notes. In Ca_Ga–F_i(+1), Ca has left its site. HSE06's rests on an extended curve."}, {"member": "Al_Ga–Ca_Ga", "note": "Its own record has further notes. HSE06's is over 2.5."}, {"member": "Ca_Ga–Si_Ga"}, {"member": "Ca_Ga–S_N", "note": "Its own record has further notes."}, {"member": "Ca_Ga–Sc_Ga", "note": "Its own record has further notes. HSE06's is over 2.5."}, {"member": "Ca_Ga–Mn_Ga", "note": "HSE06's, DD-r²SCAN's, HISS's and r²SCAN's rest on an extended curve."}, {"member": "Ca_Ga–Fe_Ga", "note": "Its own record has further notes. HSE06's and DD-r²SCAN's rest on an extended curve. In HSE06 and DD-r²SCAN Ca_Ga–Fe_Ga(0) changes its electronic state on the way to the conduction band, probably as its remaining hole hops to the carrier's atom."}, {"member": "Ca_Ga–Ge_Ga", "note": "Its own record has further notes."}, {"member": "Ca_Ga–Cd_Ga", "note": "Its own record has further notes. HSE06's is over 2.5."}, {"member": "Ca_Ga–In_Ga", "note": "Its own record has further notes. HSE06's is over 2.5."}, {"member": "Ca_Ga–Sn_Ga"}]}, {"quantity": "the classical barrier to capturing a hole, in eV, where the level is in the gap and the curves give one under 2.5", "methods_and_checks": ["DFT, in supercells of 120 to 224 sites, with the screened hybrid HSE06, r²SCAN with 1/ε∞ of exact exchange (DD-r²SCAN), the middle-range hybrid HISS and plain r²SCAN. Each has its own band edges and its own curves, along the line between the two charges' minima. A small v is a vacancy. These missed their lab check: half of 16 in HSE06 were 0.12 to 2.3 eV where the measured activation energy is under 0.09, so a high one doesn't show that the real capture is slow."], "members": [{"member": "Ca_Ga–v_Ga", "note": "Its own record has further notes. HISS's and r²SCAN's rest on an extended curve. In HSE06 the carrier moves to other atoms on the way to the valence band, and the curves follow it.", "r²SCAN": 0.01}, {"member": "Ca_Ga–v_N", "note": "HSE06's, DD-r²SCAN's, HISS's and r²SCAN's rest on an extended curve.", "HSE06": 0.0, "DD-r²SCAN": 0.04, "HISS": 0.04, "r²SCAN": 0.04}, {"member": "Ca_Ga–H_i", "note": "HSE06's and DD-r²SCAN's rest on an extended curve.", "DD-r²SCAN": 0.03, "HISS": 0.04}, {"member": "Ca_Ga–Li_Ga", "note": "Its own record has further notes. HSE06's and DD-r²SCAN's rest on an extended curve.", "HSE06": 0.09, "DD-r²SCAN": 0.02, "HISS": 0.02}, {"member": "Ca_Ga–Li_i", "note": "Its own record has further notes. HSE06's and DD-r²SCAN's rest on an extended curve.", "HSE06": 0.02, "DD-r²SCAN": 0.0, "HISS": 0.0}, {"member": "Be_Ga–Ca_Ga", "note": "DD-r²SCAN's and HISS's rest on an extended curve.", "HSE06": 0.08, "DD-r²SCAN": 0.03, "HISS": 0.03}, {"member": "B_Ga–Ca_Ga", "note": "Its own record has further notes. HSE06's and DD-r²SCAN's rest on an extended curve.", "DD-r²SCAN": 0.02, "HISS": 0.04}, {"member": "Ca_Ga–F_i", "note": "Its own record has further notes. In Ca_Ga–F_i(+1), Ca has left its site. HSE06's is not found, as too few points count.", "DD-r²SCAN": 0.0}, {"member": "Al_Ga–Ca_Ga", "note": "Its own record has further notes. HSE06's and DD-r²SCAN's rest on an extended curve.", "DD-r²SCAN": 0.02, "HISS": 0.03}, {"member": "Ca_Ga–Si_Ga", "note": "DD-r²SCAN's rests on an extended curve.", "HSE06": 0.05, "DD-r²SCAN": 0.0, "HISS": 0.01}, {"member": "Ca_Ga–S_N", "note": "Its own record has further notes. HSE06's and DD-r²SCAN's rest on an extended curve.", "HSE06": 0.03, "DD-r²SCAN": 0.0, "HISS": 0.0}, {"member": "Ca_Ga–Sc_Ga", "note": "Its own record has further notes. HSE06's and DD-r²SCAN's rest on an extended curve.", "DD-r²SCAN": 0.02, "HISS": 0.03}, {"member": "Ca_Ga–Mn_Ga", "note": "r²SCAN's rests on an extended curve.", "HSE06": 0.02, "DD-r²SCAN": 0.08, "HISS": 0.02, "r²SCAN": 0.02}, {"member": "Ca_Ga–Fe_Ga", "note": "Its own record has further notes. HSE06's and DD-r²SCAN's rest on an extended curve.", "DD-r²SCAN": 0.02, "HISS": 0.04}, {"member": "Ca_Ga–Ge_Ga", "note": "Its own record has further notes. DD-r²SCAN's rests on an extended curve.", "HSE06": 0.05, "DD-r²SCAN": 0.0, "HISS": 0.01}, {"member": "Ca_Ga–Cd_Ga", "note": "Its own record has further notes. DD-r²SCAN's rests on an extended curve.", "HSE06": 0.06, "DD-r²SCAN": 0.0, "HISS": 0.03}, {"member": "Ca_Ga–In_Ga", "note": "Its own record has further notes. HSE06's and DD-r²SCAN's rest on an extended curve.", "HSE06": 0.09, "DD-r²SCAN": 0.01, "HISS": 0.03}, {"member": "Ca_Ga–Sn_Ga", "note": "HSE06's and DD-r²SCAN's rest on an extended curve.", "HSE06": 0.04, "DD-r²SCAN": 0.0, "HISS": 0.0}]}]}